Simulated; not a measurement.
{"formula": "Zn3BeSe4", "space_group": "I-42m", "property": "point defect", "of": {"defect": "Al on Zn's site", "site": ["Zn", "4d", 0, 0.5, 0.25]}, "method": {"name": "r²SCAN supercell at one k-point, searched from several starting structures in PBEsol, corrected for its size, and set against HSE06's band edges", "program": "VASP 6.6.1, with our DFT code for the band edges and the permittivity, and pydefect 0.10.1 for the correction"}, "notes": ["The remaining notes are on the crystal's structure and ground state.", "The gap in r²SCAN is typically 20 to 30% too narrow, by our tests."], "caution": "Some of these results are doubtful; see the notes after them.", "values": {"host_band_gap_eV": 2.98, "stable_charges": [1, -1], "further_charges_may_be_stable": true, "transition_levels": [{"charges": "+1/-1", "above_valence_band_eV": 2.92, "below_conduction_band_eV": 0.06}], "formation_energy_with_fermi_level_at_valence_band_top_eV": {"+1": -1.54, "-1": 4.3}, "formation_energy_with_fermi_level_in_mid_gap_eV": -0.05, "growth_for_these_energies": {"favours_the_defect": "most", "chemical_potentials_from_elements_at_0_K_eV": {"Al": -0.07, "Zn": 0.0}, "in_equilibrium_with": ["the phases into which the crystal would decompose, in its place", "elemental Zn", "solid ZnSe from the Materials Project", "solid ZnAl₂Se₄ from the Materials Project"]}}, "structure": {"cell": {"a": 5.542, "c": 11.049}, "sites": [["Zn", "2a", 0, 0, 0], ["Zn", "4d", 0, 0.5, 0.25], ["Be", "2b", 0, 0, 0.5], ["Se", "8i", 0.2342, 0.2342, 0.3815]], "relaxed_in": "r²SCAN", "starting_structure": "a calculated one from the Alexandria database"}, "ground_state": {"method": "r²SCAN", "program": "our DFT code", "energy_above_hull_meV_per_atom": 10, "magnetic_order": "none"}, "notes_on_the_results": {"notes": ["Charges from +1 to −3 were calculated, in a supercell of 48 atoms whose images lie 10.4 Å apart. There, at one mean-value k-point, away from Γ, VASP relaxed 19 defect structures with PBEsol, and then, with r²SCAN, the best at each charge that the defect held. A relaxation stops, often at its first step in the second functional, once it is predicted to gain under 4 meV more in the first or 8 meV in the second, and that gain is counted. One that runs out of steps may have up to 50 meV left. The size correction (after Kumagai and Oba) uses a static permittivity of 9.0 to 9.1 by axis. Of two sites it is on the one that is lowest at a charge of +1, by 0.06 eV in PBEsol. Its other charges were started only there, and on another site its levels may differ.", "Aligned by the mean electrostatic potential, HSE06's valence-band top lies 0.33 eV below r²SCAN's, and its conduction-band bottom 0.18 eV above r²SCAN's, whose gap is 2.47 eV with the supercell's settings. Unless it is said below, a deep level stays put while those edges move, so its depth changes by that edge's shift.", "The level (+1/−1) takes more than one electron at once, but there the charge 0 lies 0.03 eV higher by a hydrogen-like estimate, so near that a negative U isn't shown.", "At a charge of +1, it has 4 Se at 2.39 Å, where Zn had 4 Se at 2.44 Å. At a charge of −1, it has 4 Se at 2.43 to 2.77 Å and 2 Zn at 2.62 to 2.71 Å, where Zn had 4 Se at 2.44 Å, and lies 0.6 Å off the site, and 2 Zn atoms have moved 0.7 to 0.9 Å towards the defect's site.", "These energies put the crystal 10 meV per atom above its competing phases of other formulas, which is within the functional's error, so it is taken as level with them, which narrows the chemical potentials' range or fixes them.", "With the Fermi level at the valence-band top, the formation energy is 8.49 eV at a charge of −2 and 11.65 eV at −3. By these runs those charges are never stable, and in a larger cell the defect may not keep them.", "With the Fermi level less than 1.54 eV above the valence-band top its energy is below zero, so it would form until it had pushed the Fermi level back.", "The level (+1/−1) lies so near the conduction-band bottom that the charge −1 may not be stable. Only the nearest neighbours are listed, so longer bonds may be left out. HSE06 often makes so wide a gap too narrow, by a few tenths of an eV or, in the widest, by over 2 eV, so levels may lie further from one edge or both than is given, and one just inside the true gap may be missed. The edges' error also passes into the formation energies of charged states, and of those with a shallow or localised carrier."], "on_the_method": {"known_error": "Twenty donors' levels were 0.15 eV from measured ones on average, but the seven deeper than 0.1 eV were 0.4 off and the worst 1.4; formation energies were 0.5 eV off for Schottky and Frenkel pairs, nearly all in halides, and a like calculation of neutral oxygen vacancies was 0.8 eV off."}}, "run_times": {"this_property": ["Our DFT code, r²SCAN single point (8 atoms, 75 k-points): 7 s on 4 vCPUs (AMD EPYC).", "Our DFT code, HSE06 single point (8 atoms, 75 k-points): 23 s on 16 vCPUs (AMD EPYC).", "Our DFT code, r²SCAN single point with band energies (8 atoms, 147 k-points, bands at 4 k-points): 8 s on 4 vCPUs (AMD EPYC).", "Our DFT code, r²SCAN DFPT Γ-point phonons, permittivity and Born charges with their ground state (8 atoms, 5×5×5 k-mesh, further k-points of its own for the field's response): 26 s on 16 vCPUs (AMD EPYC).", "pydefect, finite-size charge corrections, 23 runs: 2 to 4 s each on 4 vCPUs (AMD EPYC), summing to 52 s.", "Its runs, timed or not, include those on the perfect crystal, and any on an element, but not those behind its hull of competing phases."]}}